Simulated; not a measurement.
{"material": "amorphous Zr₀.₇Zn₀.₃O₁.₇ on 4H-SiC", "family": "amorphous insulators on GaN and silicon carbide", "design": {"channel": "4H-SiC", "host": "Zr", "guest": "Zn", "share": 0.3, "nitrogen": 0}, "what": "one cell of amorphous Zr₀.₇Zn₀.₃O₁.₇", "formula": "Zn12Zr28O68", "method": "Quenched from the melt with the learned potential PET-MAD, which also gave the vibrations, and relaxed with its cell in r²SCAN (our DFT code). The gap with vibrations is from one snapshot, so its difference from the gap at rest is noisy. A gap is at Γ. It passes over one filled level for every 20 anions, and up to as many empty ones that are spread over fewer than ten atoms. The optical permittivity is from r²SCAN in VASP.", "check_against_measurements": {"summary": "Barriers for holes were compared with 18 photoemission values from three groups, mostly of simple oxides on GaN. A change of insulator within one group's values was 0.63 eV off, against 1.03 eV for predicting no change, but among the metal oxides alone it was hardly better than predicting no change. Barriers for electrons failed the same check (1.6 eV off, no better than no change), and oxynitrides, the interface's own dipole and the other properties are unchecked.", "properties": {"barrier for holes": {"bar": "missed, with an error in a change of 0.63 eV, where 0.5 was allowed and predicting no change gives 1.03", "least_change_taken_as_resolved": "0.65 eV"}}, "failed": {"barrier for electrons": "an error in a change of 1.63 eV, against a bar of 0.50 and 1.60 for predicting no change"}}, "known_limit": "Against 12 measured cases on GaN and SiC, ten of this method's conduction edges were within about 0.8 eV, as often high as low. MgO's was about 3 eV too low, and that of an oxide of Al and Ti 1.5 eV too high. So a change in the barrier for electrons between insulators was no better than predicting none.", "caveats": ["By our own rule, a cell is partly crystallised if its cations' strongest Bragg peak is over half a perfect crystal's. Glassy ones have 0.15 to 0.4 of it, and some lie between.", "The hybrid's gaps of these glasses can miss those of real films by about 2 eV either way. Silica's is 9.9 eV against a measured 8.9 (Afanas'ev and Stesmans, 2000), and MgO's barriers on GaN are 2.3 eV for holes and 0.1 for electrons, against a measured 1.2 and 2.8 (Supardan and colleagues, 2019)."], "quench_ps": 14.4, "partly_crystallised": false, "density_g_cm3": 5.408, "optical_permittivity_zz": 4.52, "gap_ev": {"r2scan": 3.76, "hse06": 4.886, "dielectric_dependent_pbe0": 5.364, "dielectric_dependent_pbe0_with_vibrations": 5.18}, "cations": {"Zn": {"anions_around": 4.083, "median_bond_angstrom": 1.982}, "Zr": {"anions_around": 6.5, "median_bond_angstrom": 2.137}}, "largest_force_left_ev_angstrom": 0.028, "structure_from_learned_potential": {"lattice_angstrom": [[11.094, 0.0, 0.0], [0.0, 11.094, 0.0], [0.0, 0.0, 11.094]], "sites_fractional": [["Zr", 0.6818, 0.2793, 0.6108], ["O", 0.3797, 0.3019, 0.2085], ["O", 0.2169, 0.297, 0.7514], ["Zr", 0.2109, 0.1847, 0.1728], ["Zn", 0.8923, 0.1507, 0.9837], ["Zr", 0.9544, 0.606, 0.2506], ["O", 0.4895, 0.0342, 0.3864], ["Zr", 0.9971, 0.3923, 0.0365], ["Zr", 0.6563, 0.9405, 0.4381], ["O", 0.2032, 0.3294, 0.0402], ["Zn", 0.2111, 0.2106, 0.9008], ["O", 0.1617, 0.7301, 0.7583], ["O", 0.7503, 0.0609, 0.9315], ["Zn", 0.5745, 0.4563, 0.8273], ["Zr", 0.5163, 0.1921, 0.2655], ["Zn", 0.6811, 0.4295, 0.3598], ["Zr", 0.0278, 0.2767, 0.7212], ["O", 0.9856, 0.4613, 0.3494], ["Zr", 0.104, 0.9151, 0.0691], ["O", 0.1121, 0.031, 0.2206], ["O", 0.6346, 0.19, 0.7682], ["O", 0.0648, 0.374, 0.564], ["O", 0.4024, 0.7778, 0.5333], ["Zr", 0.4002, 0.9054, 0.2604], ["O", 0.691, 0.6494, 0.6655], ["O", 0.508, 0.5349, 0.3942], ["Zn", 0.2972, 0.7372, 0.872], ["O", 0.4033, 0.1936, 0.9684], ["O", 0.676, 0.836, 0.8298], ["O", 0.3858, 0.7151, 0.288], ["O", 0.6266, 0.7514, 0.4678], ["O", 0.7096, 0.0867, 0.5627], ["O", 0.5869, 0.8582, 0.2746], ["O", 0.0741, 0.7654, 0.222], ["Zr", 0.8503, 0.8905, 0.9105], ["O", 0.9487, 0.7159, 0.4026], ["O", 0.1939, 0.2228, 0.3612], ["O", 0.5767, 0.2605, 0.4278], ["O", 0.7471, 0.8268, 0.0547], ["Zr", 0.3807, 0.9976, 0.9869], ["O", 0.2745, 0.8645, 0.127], ["O", 0.0377, 0.9233, 0.8911], ["O", 0.2983, 0.4294, 0.5081], ["Zr", 0.381, 0.387, 0.0368], ["Zr", 0.0927, 0.8355, 0.4054], ["O", 0.489, 0.866, 0.0655], ["O", 0.26, 0.9205, 0.3839], ["Zr", 0.2365, 0.6553, 0.1595], ["O", 0.9018, 0.1965, 0.4142], ["Zn", 0.9062, 0.3572, 0.477], ["O", 0.6325, 0.3595, 0.2159], ["O", 0.4657, 0.7204, 0.8399], ["Zn", 0.6996, 0.9607, 0.1519], ["O", 0.1728, 0.6887, 0.4879], ["O", 0.7742, 0.0121, 0.3053], ["Zr", 0.7982, 0.6882, 0.5068], ["O", 0.8438, 0.9773, 0.7368], ["O", 0.165, 0.7246, 0.9969], ["O", 0.7202, 0.4117, 0.747], ["O", 0.7519, 0.4239, 0.5106], ["O", 0.9159, 0.6038, 0.6284], ["O", 0.8104, 0.876, 0.5179], ["Zr", 0.5283, 0.7321, 0.6661], ["O", 0.9822, 0.481, 0.8645], ["O", 0.76, 0.6069, 0.3302], ["O", 0.0462, 0.8675, 0.5941], ["O", 0.5541, 0.9202, 0.6216], ["O", 0.0188, 0.2419, 0.9032], ["Zr", 0.6608, 0.0066, 0.744], ["Zr", 0.9013, 0.0465, 0.5733], ["Zr", 0.5988, 0.746, 0.9773], ["Zr", 0.1509, 0.3966, 0.4019], ["O", 0.4008, 0.4535, 0.8587], ["O", 0.5673, 0.3592, 0.9863], ["Zn", 0.3927, 0.9519, 0.5384], ["Zr", 0.1451, 0.9332, 0.7323], ["O", 0.0858, 0.5354, 0.1277], ["Zn", 0.0661, 0.6816, 0.6255], ["O", 0.2597, 0.0256, 0.6123], ["Zn", 0.0542, 0.6508, 0.8876], ["O", 0.5247, 0.022, 0.8794], ["O", 0.8928, 0.7161, 0.8683], ["O", 0.8663, 0.5211, 0.1136], ["Zn", 0.4623, 0.3805, 0.4625], ["Zr", 0.6001, 0.1777, 0.9505], ["O", 0.0163, 0.0064, 0.4223], ["Zr", 0.7016, 0.4548, 0.0777], ["O", 0.4134, 0.5814, 0.6363], ["O", 0.8174, 0.3152, 0.0204], ["O", 0.0199, 0.2449, 0.1686], ["O", 0.0518, 0.1013, 0.6788], ["O", 0.8654, 0.2358, 0.6497], ["O", 0.4978, 0.3384, 0.6398], ["O", 0.357, 0.5576, 0.0757], ["Zr", 0.819, 0.5642, 0.7816], ["O", 0.605, 0.6176, 0.1274], ["O", 0.2296, 0.5385, 0.3148], ["O", 0.9265, 0.9982, 0.085], ["Zr", 0.5815, 0.6719, 0.2968], ["Zr", 0.3493, 0.4133, 0.6937], ["Zn", 0.1889, 0.0806, 0.4638], ["O", 0.6811, 0.5748, 0.9179], ["O", 0.3719, 0.0736, 0.1835], ["O", 0.2904, 0.9194, 0.8513], ["Zr", 0.941, 0.0981, 0.2708], ["O", 0.61, 0.1163, 0.13], ["O", 0.1978, 0.0742, 0.012], ["Zr", 0.3396, 0.6242, 0.4596]]}, "structure_after_r2scan": {"lattice_angstrom": [[11.249, -0.026, 0.107], [-0.026, 10.758, 0.165], [0.107, 0.165, 11.235]], "sites_fractional": [["Zr", 0.6844, 0.2839, 0.616], ["O", 0.3866, 0.3073, 0.2026], ["O", 0.2119, 0.3014, 0.7528], ["Zr", 0.2114, 0.1848, 0.1732], ["Zn", 0.8886, 0.1519, 0.9868], ["Zr", 0.9515, 0.608, 0.2467], ["O", 0.4864, 0.0369, 0.3878], ["Zr", 0.9979, 0.3951, 0.0374], ["Zr", 0.6607, 0.9403, 0.4408], ["O", 0.2079, 0.3314, 0.0384], ["Zn", 0.2055, 0.2131, 0.9025], ["O", 0.1653, 0.7273, 0.7595], ["O", 0.7499, 0.0637, 0.9312], ["Zn", 0.5792, 0.4577, 0.8298], ["Zr", 0.52, 0.1952, 0.2635], ["Zn", 0.6835, 0.4213, 0.3626], ["Zr", 0.0254, 0.28, 0.7247], ["O", 0.9871, 0.4623, 0.3502], ["Zr", 0.1007, 0.9151, 0.069], ["O", 0.1079, 0.0307, 0.2202], ["O", 0.6309, 0.1889, 0.7676], ["O", 0.0647, 0.3807, 0.5673], ["O", 0.4106, 0.7816, 0.5117], ["Zr", 0.3979, 0.9043, 0.2645], ["O", 0.6876, 0.6472, 0.6679], ["O", 0.5083, 0.5341, 0.3971], ["Zn", 0.3004, 0.7354, 0.8699], ["O", 0.4054, 0.1919, 0.9659], ["O", 0.6848, 0.8334, 0.8345], ["O", 0.3879, 0.7097, 0.28], ["O", 0.6316, 0.7455, 0.4667], ["O", 0.7115, 0.0891, 0.5658], ["O", 0.5862, 0.8622, 0.278], ["O", 0.0719, 0.7653, 0.2229], ["Zr", 0.8505, 0.8926, 0.9133], ["O", 0.9416, 0.714, 0.4021], ["O", 0.1925, 0.223, 0.3574], ["O", 0.5834, 0.2622, 0.4264], ["O", 0.7407, 0.8247, 0.0555], ["Zr", 0.3767, 0.9938, 0.9893], ["O", 0.2714, 0.8631, 0.1292], ["O", 0.0367, 0.9285, 0.8909], ["O", 0.2996, 0.422, 0.5068], ["Zr", 0.3841, 0.3894, 0.0318], ["Zr", 0.0877, 0.8302, 0.4081], ["O", 0.4834, 0.8594, 0.0711], ["O", 0.2527, 0.9163, 0.3804], ["Zr", 0.2363, 0.658, 0.156], ["O", 0.9021, 0.201, 0.4151], ["Zn", 0.9071, 0.3625, 0.4846], ["O", 0.6411, 0.3528, 0.2176], ["O", 0.4683, 0.723, 0.8314], ["Zn", 0.703, 0.9585, 0.1565], ["O", 0.17, 0.679, 0.4901], ["O", 0.7741, 0.0161, 0.3054], ["Zr", 0.7939, 0.6688, 0.5042], ["O", 0.8431, 0.9791, 0.739], ["O", 0.1614, 0.731, 0.9962], ["O", 0.7246, 0.4106, 0.752], ["O", 0.7552, 0.4428, 0.5118], ["O", 0.9142, 0.6069, 0.6329], ["O", 0.8081, 0.8752, 0.521], ["Zr", 0.525, 0.7258, 0.6545], ["O", 0.9834, 0.4811, 0.8616], ["O", 0.7583, 0.6039, 0.3206], ["O", 0.0481, 0.8657, 0.5964], ["O", 0.553, 0.9183, 0.6237], ["O", 0.0199, 0.2396, 0.9056], ["Zr", 0.6607, 0.0019, 0.745], ["Zr", 0.9009, 0.0452, 0.5754], ["Zr", 0.5935, 0.7479, 0.9762], ["Zr", 0.1497, 0.3979, 0.4054], ["O", 0.4082, 0.4492, 0.8518], ["O", 0.5711, 0.3582, 0.9909], ["Zn", 0.3979, 0.9607, 0.5374], ["Zr", 0.1451, 0.9336, 0.7328], ["O", 0.0858, 0.5353, 0.1284], ["Zn", 0.0678, 0.6771, 0.6314], ["O", 0.2603, 0.0244, 0.6084], ["Zn", 0.0561, 0.6519, 0.8902], ["O", 0.527, 0.0113, 0.8845], ["O", 0.8961, 0.7157, 0.875], ["O", 0.8683, 0.5282, 0.1081], ["Zn", 0.4605, 0.372, 0.4645], ["Zr", 0.5974, 0.1723, 0.9504], ["O", 0.0153, 0.0067, 0.4239], ["Zr", 0.7056, 0.4562, 0.0794], ["O", 0.3997, 0.5859, 0.6329], ["O", 0.8228, 0.3171, 0.025], ["O", 0.0209, 0.2496, 0.1692], ["O", 0.0512, 0.1027, 0.6769], ["O", 0.8666, 0.2418, 0.6484], ["O", 0.5011, 0.3403, 0.637], ["O", 0.3516, 0.5666, 0.0588], ["Zr", 0.819, 0.5703, 0.786], ["O", 0.5988, 0.6129, 0.1271], ["O", 0.2313, 0.5378, 0.3119], ["O", 0.9245, 0.9951, 0.0864], ["Zr", 0.5831, 0.6715, 0.2932], ["Zr", 0.3508, 0.4103, 0.6925], ["Zn", 0.187, 0.0756, 0.4614], ["O", 0.6815, 0.5763, 0.9201], ["O", 0.3702, 0.0742, 0.1835], ["O", 0.2876, 0.924, 0.852], ["Zr", 0.9415, 0.1016, 0.274], ["O", 0.607, 0.1126, 0.1297], ["O", 0.1994, 0.0748, 0.0162], ["Zr", 0.3383, 0.6235, 0.452]]}, "run_times": ["r²SCAN and HSE06 on the channel's crystal in our DFT code (8 atoms): 8 s on 16 vCPUs (Intel Xeon).", "melt, quench and vibrations of the glass with PET-MAD, 6 runs (108 atoms): 2,171 to 2,923 s each on 4 vCPUs (AMD EPYC).", "r²SCAN relaxation of the glass in our DFT code, 6 runs (108 atoms): 255 to 839 s each on 16 vCPUs (Intel Xeon).", "levels of the glass in our DFT code, once with HSE06 and twice with dielectric-dependent PBE0, 6 runs (108 atoms): 360 to 700 s each on 16 vCPUs (Intel Xeon).", "melt and quench of the insulator on the channel with PET-MAD, 10 runs (280 atoms): 532 to 2,054 s each on 16 vCPUs (AMD EPYC, Intel Xeon).", "r²SCAN relaxation of the stack in our DFT code, 10 runs (376 atoms): 250 to 514 s each on 16 vCPUs (Intel Xeon)."]}